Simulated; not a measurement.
{"formula": "Ir2CoGa", "space_group": "Fm-3m", "property": "orbital make-up of the electronic states", "method": {"name": "r²SCAN, with Löwdin's projections of the states", "program": "our DFT code", "known_error": "In our tests on 61 crystals, our DFT code and VASP agreed within 0.05 eV on a centre and 1 point on a share nine times in ten, but another choice of orbitals often changes a share by 10 to 60% of itself, and typically moves a centre by 0.1 eV, or by 0.3 for an early metal's d and 0.7 for a metal's p."}, "notes": ["Our DFT code projects the states on free atoms' orbitals, made orthogonal by Löwdin's method, and our own script averages over energy, so counts and shares are approximate.", "A shell's centre is the mean energy of the middle 80% of its filled states, over all its element's atoms, and its marks are the means around their 10% and 90% points. Its count includes its share of the bonds, so a formally empty shell has one too.", "Energies are from the Fermi level, and states are counted down to −12 eV, or −17 for Ga 4s and Ga 4p. A shell may have gaps between its marks, so its centre is a mean and needn't be a level. Weight in a distant band can pull a mark far out, and the centre too.", "Densities of states are of both spins, and are converged to about 5%, except beside narrow peaks and in dips. Those at the Fermi level are averaged over about 0.1 eV, so beside a steep edge they take in its tail.", "The rest of the states lies in shells that aren't named, such as most elements' outer s, or in no orbital, as between the atoms. Most metals' empty p shells aren't projected on, so their neighbours' counts and shares take in part of that weight.", "These states are calculated without spin–orbit coupling, which would split Ir 5d.", "The remaining notes are on the crystal's structure and ground state.", "r²SCAN puts the magnetic metals Cr, Fe and Co too low in energy beside many of their compounds, so one that has been made can seem unstable, most of all where that element is among its competing phases.", "r²SCAN can give a metal moments that are too large, or that the real one lacks, and can choose the wrong order."], "values": {"filled_shells": {"Ir 5d": {"electrons_per_atom": 8.1, "centre_eV": -3.05, "lower_mark_eV": -5.6, "upper_mark_eV": -0.8}, "Co 3d": {"electrons_per_atom": 7.6, "centre_eV": -2.31, "lower_mark_eV": -4.8, "upper_mark_eV": -0.2}, "Ga 4s": {"electrons_per_atom": 1.2, "centre_eV": -7.8, "lower_mark_eV": -9.9, "upper_mark_eV": -2.2}, "Ga 4p": {"electrons_per_atom": 2.4, "centre_eV": -4.63, "lower_mark_eV": -7.4, "upper_mark_eV": -1.4}}, "states_at_the_fermi_level_per_eV_per_atom": 1.08, "mean_states_per_eV_per_atom_in_ranges_from_the_fermi_level": {"−1.5 to 0 eV": 1.06, "−0.3 to 0 eV": 1.28, "0 to 0.3 eV": 0.41, "0 to 1.5 eV": 0.52}, "shares_at_the_fermi_level_percent": {"Co 3d": 69, "Ir 5d": 26, "Ga 4p": 2, "Ga 4s": 1, "the rest": 2}, "states_at_the_fermi_level_per_eV_per_atom_of_its_element": {"Ir 5d": 0.55, "Co 3d": 2.97, "Ga 4s": 0.041, "Ga 4p": 0.099}}, "structure": {"cell": {"a": 5.974}, "sites": [["Ir", "8c", 0.25, 0.25, 0.25], ["Co", "4a", 0, 0, 0], ["Ga", "4b", 0.5, 0.5, 0.5]], "relaxed_in": "r²SCAN", "starting_structure": "a calculated one from the Alexandria database"}, "ground_state": {"method": "r²SCAN", "program": "our DFT code", "energy_above_hull_meV_per_atom": 33, "magnetic_order": "ferromagnetic"}, "notes_on_the_results": {"notes": ["Within 1.5 eV of the Fermi level the density of states, per eV and atom and averaged over about 0.1 eV, is highest (1.93) at the lower end of that range. Within 1.5 eV of the Fermi level it is lowest (0.085) at +0.65 eV."]}, "run_times": {"this_property": ["Our DFT code, r²SCAN single point with density of states (4 atoms, 10×10×10 k-mesh, 19×19×19 k-mesh for the density of states, spin-polarised): 19 s on 4 vCPUs (AMD EPYC)."]}}